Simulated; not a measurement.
{"formula": "YC", "space_group": "C2/m", "property": "one free layer's structure and bands, and the energy to peel it off the crystal", "method": {"name": "r²SCAN+rVV10", "program": "dft", "known_error": "In our tests its exfoliation energies lay within the wide scatter of measurements for three crystals and 35% under the one measurement for a fourth, and of gapless layers only graphene has been compared, whose work function it put 0.3 eV too low."}, "notes": ["The layer's values leave out spin–orbit coupling.", "The layer was relaxed with about 14 Å of vacuum between its images, keeping its symmetry, and wasn't tested for distortions or unstable vibrations. Its cell is converged to about 0.3% by its stress, with any steps made between relaxations in fixed cells.", "The space group and the ground state are the bulk crystal's, as are the sizes of the errors in the later notes, though their warnings about the method hold for the layer too."], "caution": "Some of these results are doubtful; see the notes after them.", "structure": {"free_layer": {"layer_group_in_its_standard_setting": "c2/m11", "cell": {"a": 3.465, "b": 6.875, "gamma": 104.6}, "columns": ["element", "x", "y", "height_Å"], "atoms": [["Y", 0.5593, 0.1186, -1.554], ["Y", 0.3052, 0.6104, -1.24], ["Y", 0.6948, 0.3896, 1.24], ["Y", 0.4407, 0.8814, 1.554], ["C", 0.1462, 0.2923, -0.392], ["C", 0.9488, 0.8975, -0.352], ["C", 0.0512, 0.1025, 0.352], ["C", 0.8538, 0.7077, 0.392]], "relaxed_in": "r²SCAN+rVV10"}, "bulk_crystal": {"cell": {"a": 12.123, "b": 3.529, "c": 8.871, "beta": 131.07}, "sites": [["Y", "4i", 0.0633, 0, 0.367], ["Y", "4i", 0.2999, 0, 0.8879], ["C", "4i", 0.3798, 0, 0.2062], ["C", "4i", 0.4241, 0, 0.4012]], "relaxed_in": "r²SCAN+rVV10", "starting_structure": "a calculated one from the Open Quantum Materials Database"}}, "values": {"exfoliation_energy_meV_per_Å2": 107.9, "exfoliation_energy_meV_per_atom": 318, "layer_band_gap_eV": 0.0, "layer_states_at_fermi_level_per_eV_per_atom": 0.51, "layer_work_function_eV": 3.88, "layer_magnetic_order": "none", "layer_thickness_between_outermost_nuclei_Å": 3.11, "layer_strain_when_freed_percent": {"least": -1.8, "greatest": -0.6}, "layer_spacing_in_the_crystal_Å": 6.06, "shortest_contact_between_layers_Å": 3.85}, "ground_state": {"method": "r²SCAN+rVV10", "program": "dft", "energy_above_hull_meV_per_atom": 107, "magnetic_order": "ferromagnetic", "kind_of_order_is_decided_in_this_method": false}, "notes_on_the_results": {"notes": ["The crystal's moments died in the free layer, and its values are without them. A run can lose moments even where they would lower its energy, so the layer may still be magnetic.", "The shortest contact between the crystal's layers is Y–Y, which may be partly a chemical bond, unlike those in the van der Waals crystals of our tests.", "The remaining notes are on the crystal's structure and ground state.", "The magnetic order is undecided, since no order with opposed spins was tried. DFT often gives a metal weak moments that the real one lacks, so this one's may not be real."]}, "run_times": {"this_property": ["r²SCAN+rVV10 single point, 17 runs (8 atoms): from 8 s (128 k-points, cell with vacuum) to 1.9 min (1,408 k-points, spin-polarised) on 16 vCPUs (AMD EPYC), summing to 20 min.", "r²SCAN+rVV10 relaxation in a fixed cell, 5 runs (8 atoms, 128 k-points, spin-polarised, cell with vacuum): from 44 s (5 steps) to 68 s (7 steps) on 16 vCPUs (AMD EPYC), summing to 4.6 min.", "r²SCAN+rVV10 single point with band energies (8 atoms, 128 k-points, bands at 164 k-points, cell with vacuum): 13 s on 16 vCPUs (AMD EPYC).", "Together these used 6.6 vCPU-hours."]}}